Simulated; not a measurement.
{"formula": "BaSrCr2O8", "space_group": "R-3", "property": "orbital make-up of the electronic states", "method": {"name": "r²SCAN, with Löwdin's projections of the states", "program": "our DFT code", "known_error": "In our tests on 61 crystals, our DFT code and VASP agreed within 0.05 eV on a centre and 1 point on a share nine times in ten, but another choice of orbitals often changes a share by 10 to 60% of itself, and typically moves a centre by 0.1 eV, or by 0.3 for an early metal's d and 0.7 for a metal's p."}, "notes": ["Our DFT code projects the states on free atoms' orbitals, made orthogonal by Löwdin's method, and our own script averages over energy, so counts and shares are approximate.", "A shell's centre is the mean energy of the middle 80% of its filled states, over all its element's atoms, and its marks are the means around their 10% and 90% points. Its count includes its share of the bonds, so a formally empty shell has one too.", "What a shell has below the lowest energy that is counted, as in the 2s bands of N, O and F, is left out, so its count can be short.", "Energies are from the valence-band top, and states are counted down to −12 eV, or −17 for Ba 5p. A shell may have gaps between its marks, so its centre is a mean and needn't be a level. Weight in a distant band can pull a mark far out, and the centre too.", "The shares of the highest filled and the lowest empty state are means over any states that are degenerate with them. Those within 0.3 eV can differ, since a flatter band nearby can outweigh that state.", "The rest of the states lies in shells that aren't named, such as most elements' outer s, or in no orbital, as between the atoms. Most metals' empty p shells aren't projected on, so their neighbours' counts and shares take in part of that weight.", "The empty d shells of Ba and Sr are projected on for the shares, and not for the counts.", "The d shells of Ba and Sr are wide enough to take in part of the neighbours' states, so their weight in the filled states can be too high.", "These states are calculated without spin–orbit coupling, which would split Ba 5p.", "The remaining notes are on the crystal's structure and ground state.", "In a chromate or an alkali metal's vanadate, the gap in r²SCAN can be too wide, as four were by 15 to 23% in our tests."], "values": {"filled_shells": {"Ba 5p": {"electrons_per_atom": 5.9, "centre_eV": -9.91, "lower_mark_eV": -10.0, "upper_mark_eV": -9.2}, "Cr 3d": {"electrons_per_atom": 3.9, "centre_eV": -3.31, "lower_mark_eV": -3.7, "upper_mark_eV": -2.9}, "O 2p": {"electrons_per_atom": 4.8, "centre_eV": -1.71, "lower_mark_eV": -3.5, "upper_mark_eV": -0.2}}, "shares_within_0.3_eV_of_the_valence_band_top_percent": {"O 2p": 97, "Ba 5d": 1, "Sr 4d": 1, "the rest": 1}, "shares_within_0.3_eV_of_the_conduction_band_bottom_percent": {"Cr 3d": 55, "O 2p": 38, "Ba 5d": 1, "Sr 4d": 1, "the rest": 5}, "shares_of_the_highest_filled_state_percent": {"O 2p": 98, "the rest": 2}, "shares_of_the_lowest_empty_state_percent": {"Cr 3d": 59, "O 2p": 31, "Ba 5d": 5, "Sr 4d": 4, "the rest": 2}}, "structure": {"cell": {"a": 5.318, "c": 22.486}, "sites": [["Ba", "3a", 0, 0, 0], ["Sr", "3b", 0, 0, 0.5], ["Cr", "6c", 0, 0, 0.2553], ["O", "6c", 0, 0, 0.3279], ["O", "18f", 0.021, 0.3977, 0.4342]], "relaxed_in": "r²SCAN", "starting_structure": "a calculated one from the Alexandria database"}, "ground_state": {"method": "r²SCAN", "program": "our DFT code", "energy_above_hull_meV_per_atom": 47, "magnetic_order": "none"}, "notes_on_the_results": {"notes": ["The highest energy at which Ba 5p holds most of the states is −9.77 eV, and the next band begins 5.85 eV above that."]}, "run_times": {"this_property": ["Our DFT code, r²SCAN single point with density of states, 2 runs (12 atoms, 6×6×6 k-mesh, 12×12×12 k-mesh for the density of states): 20 to 24 s each on 16 vCPUs (AMD EPYC).", "Of these, the runs added for the analysis of the shells (methods run: r²SCAN) used 5.3 vCPU-minutes.", "Of these, the runs added for the analysis of the band edges (methods run: r²SCAN) used 6.4 vCPU-minutes.", "A calculation may also rest on runs that weren't added for it."]}}